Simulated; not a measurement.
{"formula": "K2SnSe3", "space_group": "P-1", "property": "surface energy and band edges", "of": {"face": "(0 0 1)", "termination": "Se, with K at 0.35 Å beneath it as cut"}, "method": {"name": "r²SCAN+rVV10 on a slab, with HSE06 for the band edges that are marked so", "program": "dft", "known_error": "In our tests on ten faces, ionisation energies were on average 0.4 eV off in HSE06 and 0.8 in r²SCAN, and up to 1.1 and 1.7 too low (MgO), and seven faces' affinities 0.3 and 0.4 eV off on average, and up to 0.9 and 1.2; the surface energy is untested."}, "notes": ["The cut breaks 12.6 K–Se (3.34 to 3.40 Å) bonds per nm², for the two new faces together.", "The slab is bare and stoichiometric. A learned potential (PET-OMat) chose its cut and starting positions, from which r²SCAN+rVV10 relaxed it, with its middle held. A reconstruction may have been missed.", "The values leave out spin–orbit coupling.", "The remaining notes are on the crystal's structure and ground state.", "A real form can lie above another if it is made at high pressure or temperature. DFT can also misrank two forms, as r²SCAN puts rutile above anatase, and hcp Co above bcc.", "The gap in r²SCAN+rVV10 is typically 20 to 30% too narrow, by our tests."], "caution": "The crystal's structure or ground state is in some doubt; see the notes after the results.", "values": {"surface_energy_J_per_m2": 0.28, "ionisation_energy_eV": 5.07, "electron_affinity_eV": 2.98, "ionisation_energy_hse06_eV": 5.37, "electron_affinity_hse06_eV": 2.76, "gap_at_face_eV": 2.09, "tensile_surface_stress_averaged_over_directions_N_per_m": 0.2, "outer_atoms_move_out_from_slab_middle_A": {"Se": 0.02}}, "structure": {"cell": {"a": 6.83, "b": 7.545, "c": 8.573, "alpha": 75.65, "beta": 75.42, "gamma": 67.86}, "sites": [["K", "2i", 0.1094, 0.2087, 0.1071], ["K", "2i", 0.3673, 0.5247, 0.3121], ["Sn", "2i", 0.3464, 0.065, 0.6908], ["Se", "2i", 0.1438, 0.4097, 0.7123], ["Se", "2i", 0.2698, 0.9448, 0.4578], ["Se", "2i", 0.3616, 0.8067, 0.9356]], "relaxed_in": "r²SCAN+rVV10", "starting_structure": "a calculated one from the Materials Project", "slab": {"atoms": 36, "thickness_A": 24.5, "surface_cell": {"a": 6.83, "b": 7.54, "gamma": 67.9}}}, "ground_state": {"method": "r²SCAN+rVV10", "program": "dft", "energy_above_hull_meV_per_atom": 8, "magnetic_order": "none"}, "notes_on_the_results": {"notes": ["The remaining notes are on the crystal's structure and ground state.", "The crystal lies 8 meV per atom above another structure of this formula, one built by analogy with a form of K₂SnTe₃, in space group Cmce."]}, "run_times": {"this_property": ["The learned potential PET-OMat, first guess at the structure, which DFT may not use (12 atoms): 13 s on 4 vCPUs (Intel Xeon).", "The learned potential PET-OMat, screening and relaxations of candidate slabs, 4 runs (at most 128 atoms): from 37 s (1 face) to 3.6 min (14 faces) on 16 vCPUs, summing to 6.0 min.", "r²SCAN+rVV10 relaxation in a fixed cell, 6 runs (cell with vacuum): from 18 s (24 atoms, 6 k-points, 5 steps) to 32 s (36 atoms, 6 k-points, 4 steps) on 16 vCPUs (AMD EPYC), summing to 2.5 min.", "r²SCAN+rVV10 single point, 7 runs: from 8 s (12 atoms, 45 k-points) to 24 s (36 atoms, 9 k-points, cell with vacuum) on 16 vCPUs (AMD EPYC), summing to 2.0 min.", "r²SCAN+rVV10 single point, 5 runs: from 14 s (12 atoms, 3×3×3 k-mesh) to 35 s (24 atoms, 4 k-points, cell with vacuum) on 4 vCPUs (AMD EPYC), summing to 2.2 min.", "r²SCAN+rVV10 single point with band energies, 3 runs (36 atoms, 9 k-points, bands at 20 k-points, cell with vacuum): 43 to 49 s each on 16 vCPUs (AMD EPYC), summing to 2.2 min.", "r²SCAN+rVV10 single point with band energies, 2 runs (12 atoms, bands at 1 k-point): 14 s (3×3×3 k-mesh) and 15 s (36 k-points) on 4 vCPUs (AMD EPYC).", "HSE06 single point with band energies (12 atoms, 36 k-points, bands at 2 k-points): 21 s on 32 vCPUs (AMD EPYC).", "HSE06 single point, 3 runs (24 atoms, 4 k-points, cell with vacuum): 43 to 57 s each on 16 vCPUs (AMD EPYC), summing to 2.6 min.", "Together these used 4.5 vCPU-hours.", "These runs were for 3 cuts of its faces together."]}}